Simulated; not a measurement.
{"formula": "SrSn2Cl6·5H2O", "space_group": "C2/c", "property": "point defect", "of": {"defect": "Sn on Sr's site"}, "method": {"name": "HSE06 supercell at one k-point, with the atoms held where r²SCAN+rVV10 left them after a search in PBEsol, and corrected for its size", "program": "VASP 6.6.1, with our DFT code for the band gap and the permittivities, and pydefect 0.10.1 for the correction"}, "notes": ["Charges from +2 to 0 were calculated, in a supercell of 96 atoms whose images lie 10.6 Å apart. There, at one mean-value k-point, away from Γ, VASP relaxed twelve defect structures with PBEsol, and then, with r²SCAN+rVV10, the best at each charge that the defect held. A relaxation stops, often at its first step in the second functional, once it is predicted to gain under 4 meV more in the first or 8 meV in the second, and that gain is counted. One that runs out of steps may have up to 50 meV left. The size correction (after Kumagai and Oba) uses a static permittivity of 9.8 to 15.2 by axis.", "Only the nearest neighbours are listed, so longer bonds may be left out.", "The remaining notes are on the crystal's structure and ground state.", "The gap in r²SCAN+rVV10 is typically 20 to 30% too narrow, by our tests."], "caution": "Some of these results are doubtful; see the notes after them.", "values": {"host_band_gap_eV": 4.82, "stable_charges": null, "transition_levels": [{"charges": "+2/0", "above_valence_band_eV": null, "below_conduction_band_eV": null}]}, "structure": {"cell": {"a": 14.737, "b": 11.898, "c": 8.95, "beta": 115.77}, "sites": [["Sr", "4e", 0, 0.0076, 0.25], ["Sn", "8f", 0.1331, 0.3954, 0.9806], ["O", "4e", 0, 0.218, 0.25], ["O", "8f", 0.0757, 0.0911, 0.5627], ["O", "8f", 0.1822, 0.0737, 0.3152], ["H", "8f", 0.0573, 0.2673, 0.2741], ["H", "8f", 0.0567, 0.1702, 0.5439], ["H", "8f", 0.1489, 0.0936, 0.6241], ["H", "8f", 0.1861, 0.117, 0.2259], ["H", "8f", 0.2226, 0.1152, 0.4157], ["Cl", "8f", 0.0576, 0.3668, 0.5935], ["Cl", "8f", 0.1416, 0.1739, 0.9634], ["Cl", "8f", 0.1909, 0.3592, 0.3004]], "relaxed_in": "r²SCAN+rVV10", "starting_structure": "a calculated one from the Materials Project"}, "ground_state": {"method": "r²SCAN+rVV10", "program": "our DFT code", "energy_above_hull_meV_per_atom": 2, "magnetic_order": "none"}, "notes_on_the_results": {"notes": ["VASP then ran HSE06 on four of the defect's structures and on the perfect cell, with the atoms held. Those are the states that were stable in r²SCAN or might become so, and the hybrid hasn't tested any other charge. The valence-band top is the perfect cell's highest level, moved by r²SCAN's step from its k-point to the true top, and the gap of 4.8 eV is HSE06's by our DFT code. These values leave out spin–orbit coupling, which narrows the ground state's gap by 0.09 eV.", "The study in r²SCAN has these doubts. At a charge of +2, but for the move of the valence-band top to HSE06's, holes are bound hardly more deeply than in the perfect crystal, if at all, and may lie on the host. So that charge isn't counted. Whether a charge more positive than 0 is stable isn't known, since that turns on an energy that this method can't give. The hybrid ran only on its structures, so a level beside a charge of +2 isn't settled here either.", "As the Fermi level rises through the gap, the defect's charge seems to go from +2 to 0. (+2/0) isn't settled, and came out 1.21 eV above the valence-band top and 3.62 eV below the conduction-band bottom. It takes more than one electron at once (negative U), and there the charge +1 lies 0.62 eV higher. No negative state was found to be stable in the gap.", "Counting from the valence-band top, the study from r²SCAN+rVV10's energies, in the same gap, has (+2/0) at 1.11 eV. Not all of that study's levels are settled.", "At a charge of +2, it has 7 O at 2.34 to 2.88 Å and 1 Cl at 3.19 Å, where Sr had 7 O at 2.50 to 2.71 Å and 2 Cl at 3.03 Å (of which 1 Cl is now 3.40 Å away), and one Cl atom has moved 1.3 Å off its site. At a charge of 0, it has 7 O at 2.35 to 2.80 Å and 2 Cl at 3.16 Å, where Sr had 7 O at 2.50 to 2.71 Å and 2 Cl at 3.03 Å.", "No run was made at a negative charge, since the search stops where PBEsol shows no level of the defect's own for more electrons, so such a state isn't ruled out.", "HSE06 often makes so wide a gap too narrow, by a few tenths of an eV or, in the widest, by over 2 eV, so levels may lie further from one edge or both than is given, and one just inside the true gap may be missed."], "on_the_method": {"known_error": "This sort of defect wasn't checked systematically, but donors' levels deeper than 0.1 eV were 0.3 eV from measured ones on average, and anion vacancies' 0.5 eV."}}, "run_times": {"this_property": ["Our DFT code, r²SCAN single point, 2 runs (48 atoms): 11 s (18 k-points) and 36 s (75 k-points) on 16 vCPUs.", "Our DFT code, r²SCAN single point with band energies, 3 runs (48 atoms, 18 k-points): from 26 s (bands at 45 k-points) to 37 s (bands at 75 k-points) on 16 vCPUs (AMD EPYC), summing to 93 s.", "Our DFT code, HSE06 single point with band energies (48 atoms, 12 k-points, bands at 4 k-points): 3.1 min on 32 vCPUs (AMD EPYC).", "Our DFT code, r²SCAN single point with band energies (48 atoms, 36 k-points, bands at 4 k-points): 13 s on 16 vCPUs (AMD EPYC).", "Our DFT code, r²SCAN DFPT Γ-point phonons, permittivity and Born charges with their ground state (48 atoms, 18 k-points, further k-points of its own for the field's response): 2.3 min on 16 vCPUs (AMD EPYC).", "pydefect, finite-size charge corrections, 19 runs: 2 to 7 s each on 4 vCPUs, summing to 56 s.", "Its runs, timed or not, include those on the perfect crystal, and the semilocal search for the defect's structures."]}}